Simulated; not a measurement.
{"material": "amorphous B₅₈N₂₉C₈H₅ at 2.771 g/cm³", "nominal_atomic_percent": {"B": 58.0, "C": 8.0, "H": 5.0, "N": 29.0}, "how_its_cells_were_made": "Learned potentials (NEPs) cooled 6 melts of about 104 atoms (starting temperature 3800 to 4000 K) at 8.4 to 35 K/ps, at the stated density. Of several coolings of each, the amorphous one of lowest energy was annealed by the learned potential PET-MAD. The amorphous ones were 6 from NEP89. VASP, in r²SCAN+rVV10 without spin, then relaxed each glass's atoms at 0 K. Springs hindered gas molecules from forming while it was hot. The density is an input. So fast a quench leaves far more dangling bonds than a real film has, and the composition may really crystallise or unmix.", "cell": "Number 5 of 6. One cell's values scatter about the glass's.", "atoms_in_the_cell": {"B": 61, "C": 8, "H": 5, "N": 30}, "structure": {"method": "A learned potential's quench, last relaxed in r²SCAN+rVV10 by our DFT code.", "cubic_cell_side_angstrom": 8.911, "positions_angstrom": {"B": [[2.74, 6.38, 4.09], [8.41, 2.93, 8.86], [2.3, 3.54, 7.16], [3.0, 8.47, 6.8], [5.02, 4.87, 0.95], [8.2, 6.69, 8.88], [7.28, 7.59, 6.84], [8.69, 2.94, 2.12], [1.16, 2.47, 0.78], [7.42, 4.58, 0.44], [4.57, 8.33, 3.37], [6.26, 4.34, 5.94], [5.21, 6.68, 3.48], [8.81, 7.27, 6.14], [2.3, 7.49, 7.95], [8.59, 1.84, 6.62], [5.88, 7.6, 2.06], [3.93, 3.32, 6.17], [3.91, 7.12, 0.45], [2.45, 0.31, 0.87], [0.07, 0.33, 7.42], [4.18, 5.67, 6.85], [8.01, 1.55, 4.24], [7.58, 0.36, 6.34], [3.21, 1.31, 3.34], [0.85, 5.02, 5.39], [4.1, 3.36, 2.65], [0.82, 0.82, 2.72], [8.84, 3.65, 4.53], [6.48, 5.52, 7.69], [1.19, 3.82, 8.51], [7.34, 0.75, 1.98], [5.44, 8.24, 6.74], [5.04, 0.82, 0.9], [8.53, 7.5, 2.46], [7.61, 5.97, 4.2], [5.55, 7.61, 8.41], [6.78, 8.37, 4.05], [6.92, 3.84, 4.38], [1.65, 3.15, 2.65], [5.95, 2.0, 5.65], [0.74, 4.66, 7.05], [4.87, 0.49, 5.58], [4.07, 7.18, 7.51], [6.07, 6.88, 5.81], [7.84, 4.33, 7.13], [0.13, 8.2, 4.71], [6.11, 2.19, 7.61], [1.63, 2.05, 4.9], [5.59, 1.61, 3.47], [0.7, 5.36, 2.98], [0.92, 6.44, 7.3], [1.37, 7.03, 1.18], [2.8, 5.16, 1.71], [2.28, 7.97, 3.88], [0.05, 0.12, 0.26], [7.98, 4.75, 5.35], [8.8, 5.16, 8.36], [6.06, 2.77, 1.28], [1.29, 8.26, 6.66], [3.75, 2.35, 0.16]], "C": [[3.33, 0.84, 5.97], [8.91, 7.6, 0.87], [0.78, 8.29, 3.33], [2.45, 3.14, 8.82], [2.77, 2.32, 5.98], [2.33, 8.63, 5.42], [6.06, 0.82, 6.68], [7.67, 2.72, 7.55]], "H": [[0.75, 1.52, 7.26], [7.71, 0.7, 0.72], [5.9, 6.33, 2.25], [6.56, 4.37, 3.38], [4.31, 4.97, 4.31]], "N": [[1.55, 5.79, 1.81], [2.84, 3.92, 2.42], [8.39, 1.56, 2.74], [5.47, 0.22, 4.17], [5.41, 3.13, 6.34], [6.42, 6.89, 4.4], [1.62, 5.51, 4.38], [0.16, 2.24, 5.17], [5.21, 8.13, 0.85], [3.33, 8.83, 3.11], [7.55, 3.33, 1.17], [4.1, 5.9, 3.96], [5.61, 5.59, 6.41], [3.6, 1.12, 0.84], [4.27, 2.23, 3.49], [6.67, 2.3, 4.4], [8.35, 6.12, 3.03], [7.13, 8.28, 2.56], [1.84, 1.82, 3.41], [5.33, 2.18, 8.87], [0.4, 3.84, 3.13], [2.53, 7.78, 0.58], [1.14, 0.93, 1.01], [5.17, 3.79, 1.85], [6.11, 4.95, 0.06], [3.41, 4.51, 6.73], [7.84, 0.17, 4.83], [6.01, 1.43, 2.01], [3.92, 5.76, 1.02], [6.92, 6.96, 8.15]]}}, "density": {"method": "It's an input.", "g_per_cm3": 2.77}, "pressure": {"method": "The static pressure at that density, in r²SCAN+rVV10 by our DFT code.", "known_error": "It was within 1.5 GPa of VASP's in 19 films. It depends on the quench, and isn't a prediction of a deposited film's stress.", "caution": "Some of these results are doubtful; see the notes after them.", "gpa": 11.6, "notes_on_the_results": {"caution": ["At this density the quenched network is strongly compressed, so the values below aren't those of a film that is free of stress."]}}, "thermal_conductivity": {"method": "Calculated by the harmonic theory of Allen and Feldman, in r²SCAN+rVV10 without spin, by our plane-wave PAW DFT code. That relaxed the cell's atoms again at its volume, to 0.003 eV/Å, and found its force constants by perturbation theory, at 500 eV and the k-point (¼, ¼, ¼). They were interpolated to 4×4×4 wavevectors, with the long-ranged forces of the Born charges. A mode's diffusivity sums its couplings to the others by the heat flux, and we gave that sum's delta function a Gaussian's standard deviation of 2.4 meV, which is four spacings of the lower half of the modes. The modes have Bose–Einstein statistics, and the structure is frozen at every temperature. Anharmonicity, the long free paths of sound waves, any electrons' heat and a film's interfaces are left out.", "known_error": "It failed its check, and can read far too low. For 17 films of silicon nitride, silicon and carbon at room temperature, it gave a median 0.7 of the measured value, and 0.4 to 1.0 for eight in ten. It told them apart no better than one constant does. Hydrogenated silicon came out at a third of the measured value, and a bulk diamond-like carbon at under a tenth. Three carbon films read 0.8 to 1.5 at room temperature, and 0.4 to 0.9 at 100 K.", "cautions": ["Some of these results are doubtful; see the notes after them."], "at_300_k_w_per_m_k": 1.92, "along_x_y_and_z_at_300_k_w_per_m_k": [2.23, 1.98, 1.55], "by_temperature_w_per_m_k": {"100 K": 0.467, "150 K": 0.874, "200 K": 1.28, "250 K": 1.63, "300 K": 1.92, "400 K": 2.34, "500 K": 2.61, "600 K": 2.79}, "notes_on_the_results": {"cautions": ["In this cell, halving or doubling the Gaussian changes the value at 100 K by 28%."]}}, "dielectric_response": {"method": "Perturbation theory in r²SCAN+rVV10 by our DFT code, on a shifted 2×2×2 mesh, with the ions' part from the harmonic modes at Γ. One soft mode can dominate that part in a cell.", "known_error": "These weren't checked against measurements, and defect levels in a quenched cell's gap can inflate them. In 16 cells the electronic constant was a median 7% above that of a method in VASP, and the static one 11%.", "electronic_dielectric_constant": 8.56, "static_dielectric_constant": 13.4, "mean_born_charges_e": {"B": 1.36, "C": -1.68, "H": -0.25, "N": -2.28}}, "run_times": ["r²SCAN+rVV10 relaxation, perturbation theory with a field and Allen–Feldman sums in our DFT code (104 atoms): 383 s on 16 vCPUs (AMD EPYC)."]}